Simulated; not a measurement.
{"formula": "InAlAs2", "space_group": "P-4m2", "property": "orbital make-up of the electronic states", "method": {"name": "r²SCAN+rVV10, with Löwdin's projections of the states", "program": "our DFT code", "known_error": "In our tests on 61 crystals, our DFT code and VASP agreed within 0.05 eV on a centre and 1 point on a share nine times in ten, but another choice of orbitals often changes a share by 10 to 60% of itself, and typically moves a centre by 0.1 eV, or by 0.3 for an early metal's d and 0.7 for a metal's p."}, "notes": ["Our DFT code projects the states on free atoms' orbitals, made orthogonal by Löwdin's method, and our own script averages over energy, so counts and shares are approximate.", "A shell's centre is the mean energy of the middle 80% of its filled states, over all its element's atoms, and its marks are the means around their 10% and 90% points. Its count includes its share of the bonds, so a formally empty shell has one too.", "Energies are from the valence-band top, and states are counted down to −17 eV. A shell may have gaps between its marks, so its centre is a mean and needn't be a level. Weight in a distant band can pull a mark far out, and the centre too.", "The shares of the highest filled and the lowest empty state are means over any states that are degenerate with them. Those within 0.3 eV can differ, since a flatter band nearby can outweigh that state.", "The rest of the states lies in shells that aren't named, such as most elements' outer s, or in no orbital, as between the atoms.", "These states are calculated without spin–orbit coupling, which would split In 5p.", "The remaining notes are on the crystal's structure and ground state.", "The gap in r²SCAN+rVV10 is typically 20 to 30% too narrow, by our tests."], "caution": "Some of these results are doubtful; see the notes after them.", "values": {"filled_shells": {"In 5s": {"electrons_per_atom": 1.0, "centre_eV": -5.81, "lower_mark_eV": -11.2, "upper_mark_eV": -3.1}, "In 5p": {"electrons_per_atom": 1.7, "centre_eV": null, "lower_mark_eV": null, "upper_mark_eV": -0.9}, "Al 3p": {"electrons_per_atom": 1.7, "centre_eV": null, "lower_mark_eV": null, "upper_mark_eV": -1.5}, "As 4s": {"electrons_per_atom": 1.5, "centre_eV": -10.75, "lower_mark_eV": -12.0, "upper_mark_eV": -7.4}, "As 4p": {"electrons_per_atom": 3.8, "centre_eV": -2.64, "lower_mark_eV": -5.4, "upper_mark_eV": -0.8}}, "shares_within_0.3_eV_of_the_valence_band_top_percent": {"As 4p": 86, "In 5p": 9, "Al 3p": 2, "the rest": 2}, "shares_within_0.3_eV_of_the_conduction_band_bottom_percent": {"As 4s": 32, "In 5s": 29, "As 4p": 8, "In 5p": 5, "Al 3p": 3, "the rest": 22}, "shares_of_the_highest_filled_state_percent": {"As 4p": 90, "In 5p": 6, "Al 3p": 1, "the rest": 3}, "shares_of_the_lowest_empty_state_percent": {"As 4s": 37, "In 5s": 34, "As 4p": 2, "the rest": 27}}, "structure": {"cell": {"a": 4.144, "c": 5.875}, "sites": [["In", "1a", 0, 0, 0], ["Al", "1c", 0.5, 0.5, 0.5], ["As", "2g", 0, 0.5, 0.2714]], "relaxed_in": "r²SCAN+rVV10", "starting_structure": "a calculated one, made by putting other elements into a structure from the Materials Project or the Crystallography Open Database and relaxing it with the learned potential PET-OMat"}, "ground_state": {"method": "r²SCAN+rVV10", "program": "our DFT code", "energy_above_hull_meV_per_atom": 12, "magnetic_order": "none"}, "notes_on_the_results": {"notes": ["Part of In 5p lies far down, among the s bands, which pull its lower mark down to −10.9 eV, and can pull its centre too, which comes out at −4.02 eV, so neither is given as a value.", "Part of Al 3p lies far down, among the s bands, which pull its lower mark down to −10.9 eV, and can pull its centre too, which comes out at −4.59 eV, so neither is given as a value.", "At the conduction-band bottom the band is so light that few k-points lie near it, so the shares within 0.3 eV of it may be off by 10 points.", "The remaining notes are on the crystal's structure and ground state.", "Another structure of this formula, one from Alexandria in space group I-42d, lies 12 meV per atom below the crystal."]}, "run_times": {"this_property": ["Our DFT code, r²SCAN+rVV10 single point with density of states (4 atoms, 180 k-points, 1,960-point k-mesh for the density of states): 18 s on 4 vCPUs (AMD EPYC)."]}}